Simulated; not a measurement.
{"formula": "Nb3GaC", "space_group": "Cmcm", "property": "dilute substitutional solute", "of": {"solute": "Bi"}, "method": {"name": "r²SCAN supercell, relaxed in a fixed cell and corrected for its strain", "program": "dft", "known_error": "In pure non-magnetic metals, plain r²SCAN missed 22 measured heats of solution by 0.13 eV on average and up to 0.5, 32 changes of volume by 0.6 Å³ and up to 3.8, with transition metals' the worst, and 18 bindings with a vacancy by 0.07 eV and up to 0.2, and all three heats at saturation were 0.3 to 0.7 eV too high; no compound was checked."}, "notes": ["One atom of Bi took the place of one of Ga or Nb or C in a supercell of 60 atoms that repeats every 9.9 Å, and the atoms were relaxed in the fixed cell. Each of four unlike sites was calculated.", "An element's sites are numbered in the order in which the structure lists them."], "values": {"replaces": "Ga", "heat_of_solution_from_its_element_eV": 1.04, "chemical_potential_of_the_replaced_atom_for_that_heat_from_its_element_eV": -1.14, "heat_of_solution_at_saturation_eV": 1.15, "change_of_volume_Å3_per_solute_atom": 9.2}, "structure": {"cell": {"a": 3.293, "b": 10.716, "c": 8.425}, "sites": [["Nb", "4c", 0, 0.0502, 0.25], ["Nb", "8f", 0, 0.3684, 0.0515], ["Ga", "4c", 0, 0.7444, 0.25], ["C", "4a", 0, 0, 0]], "relaxed_in": "r²SCAN", "starting_structure": "a calculated one from the Open Quantum Materials Database"}, "ground_state": {"method": "r²SCAN", "program": "dft", "energy_above_hull_meV_per_atom": 0, "magnetic_order": "none"}, "notes_on_the_results": {"notes": ["Its heat of solution on Ga is 1.04 eV, counted from rhombohedral Bi (space group R-3m). That is for the growth of the host that favours the solute most, with a chemical potential, counted from the element at 0 K, of −1.14 eV for Ga, in equilibrium with elemental Nb and solid Nb₂C from the Materials Project. The heat would be 4.43 eV on Nb2, 4.58 eV on Nb1 and 6.36 eV on C, in the growth that favours each. So those differences needn't be site preferences. The Bi prefers the site of Ga to that of Nb2 by 3.88 eV where the host is grown poorest in Ga, the site of Ga to that of Nb2 by 2.74 eV where it is poorest in Nb, and the site of Ga to that of Nb2 by 3.87 eV where it is poorest in C. At saturation the heat on Ga is 1.15 eV, with chemical potentials, counted from the elements at 0 K, of 0.00 eV for Bi and −1.02 eV for Ga, in equilibrium with elemental Bi, solid Nb₂C from the Materials Project and solid Nb₃Bi₂ from our own calculations. That heat depends on how stable solid Nb₃Bi₂ really is, for which only a predicted structure was used. The higher the heat at saturation, the less dissolves.", "With the Bi on Ga, relaxing moves the nearest atoms: 8 Nb by 0.10 Å outwards on average. The Bi ends 0.03 Å off the site, and as nearest neighbours has 8 Nb at 2.78 to 2.90 Å and 2 Ga at 3.30 Å. By the cell's stress and the host's bulk modulus, each atom of Bi would swell the crystal by 9.2 Å³, or 62% of a mean atom's volume. For the fixed cell's strain, 0.04 eV has been taken off its energy there. For a large misfit, larger cells changed the heats by up to 0.2 eV in our three tests, and may change them by more. This state has no moments, and no run started with one on the solute.", "On Nb2 the Bi would change the volume by +9.5 Å³, and has 2 C at 2.57 Å, 3 Ga at 2.74 to 2.94 Å and 2 Nb at 3.04 Å. On Nb1 it would change the volume by +8.5 Å³, and has 2 C at 2.37 Å and 2 Ga at 2.82 Å. On C it would change the volume by +28.2 Å³, and has 6 Nb at 2.54 to 2.58 Å.", "No site between the atoms was calculated. Each cell was relaxed again after the Bi had been pushed 0.3 Å off its place, so that no symmetry could hold it. That gained no more than 0.02 eV. A lower form may still have been missed. Zero-point motion and the entropy of vibrations are left out."]}, "run_times": {"this_property": ["Choice of a supercell: 2 s on 16 vCPUs (AMD EPYC).", "r²SCAN single point, 11 runs: from 14 s (10 atoms, 1,080 k-points) to 6.7 min (60 atoms, 180 k-points) on 16 vCPUs, summing to 20 min.", "r²SCAN relaxation in a fixed cell, 12 runs (60 atoms, 3×3×3 k-mesh): from 22 s (4 steps) to 2.5 min (6 steps) on 16 vCPUs, summing to 15 min.", "Together these used 9.3 vCPU-hours.", "Its runs, timed or not, include those on the perfect crystal, but not any shared ones behind its elements' energies and its competing phases."]}}